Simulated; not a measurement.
{"formula": "SrMn3(PO4)3", "space_group": "Imma", "property": "electric field gradients and quadrupole couplings", "method": {"name": "r²SCAN+U (U = 1.7 eV on Mn)", "program": "dft", "known_error": "In our tests on 74 crystals, none a known magnet or with a U, 83 quadrupole couplings lay typically 10% from the measured ones, but small ones can be far off, and in four salts with nearly degenerate d orbitals Fe's Mössbauer splittings were mostly 1.6 to 3 times too large."}, "notes": ["The gradients are for atoms at rest. Vzz is the tensor's principal value of largest size. A coupling is the size of eQVzz/h, for the isotope's tabulated quadrupole moment Q (Stone, IAEA, INDC(NDS)-0833, 2021). A site's number counts its element's sites in the structure's order.", "The gradients are those of the magnetic state, whose order, uneven filling of the orbitals or slight distortion can give a site a gradient or an asymmetry that the structure's symmetry forbids. Where it makes a site's atoms differ, the largest is given. An NQR line leaves out the hyperfine field of that order, which would split it.", "The remaining notes are on the crystal's structure and ground state.", "In our tests on oxides of divalent Mn or Ni, the gap in r²SCAN with a U was mostly too narrow, by up to 1.8 eV.", "r²SCAN+U can choose the wrong magnetic order, or give one to a crystal that really has none."], "caution": "Some of these results are doubtful; see the notes after them.", "structure": {"cell": {"a": 10.303, "b": 13.914, "c": 6.633}, "sites": [["Sr", "4e", 0, 0.25, 0.3948], ["Mn", "4a", 0, 0, 0], ["Mn", "8g", 0.25, 0.6323, 0.25], ["P", "4e", 0, 0.25, 0.9087], ["P", "8g", 0.25, 0.0734, 0.25], ["O", "8h", 0, 0.1604, 0.0411], ["O", "8i", 0.1173, 0.25, 0.7614], ["O", "16j", 0.1387, -0.0006, 0.1983], ["O", "16j", 0.2053, 0.1338, 0.4279]], "relaxed_in": "r²SCAN+U (U = 1.7 eV on Mn)", "starting_structure": "a measured one from the Crystallography Open Database"}, "values": {"sites": {"Sr": {"Vzz_1e21_V_per_m2": 3.73, "asymmetry": 0.7, "isotope": "87Sr", "quadrupole_coupling_size_MHz": 27.5, "highest_NQR_line_MHz": 4.4}, "Mn1": {"Vzz_1e21_V_per_m2": 2.65, "asymmetry": 0.07, "Vzz_axis": "along c", "isotope": "55Mn", "quadrupole_coupling_size_MHz": 21.1, "highest_NQR_line_MHz": 6.33}, "Mn2": {"Vzz_1e21_V_per_m2": 3.28, "asymmetry": 0.62, "Vzz_axis": "at 51° to its shortest bond (to O)", "isotope": "55Mn", "quadrupole_coupling_size_MHz": 26.2, "highest_NQR_line_MHz": 7.38}, "P1": {"Vzz_1e21_V_per_m2": 1.64, "asymmetry": 0.71}, "P2": {"Vzz_1e21_V_per_m2": -3.53, "asymmetry": 0.83}, "O1": {"Vzz_1e21_V_per_m2": 8.26, "asymmetry": 0.38, "isotope": "17O", "quadrupole_coupling_size_MHz": 5.12, "highest_NQR_line_MHz": 1.49}, "O2": {"Vzz_1e21_V_per_m2": 7.56, "asymmetry": 0.51, "isotope": "17O", "quadrupole_coupling_size_MHz": 4.68, "highest_NQR_line_MHz": 1.34}, "O3": {"Vzz_1e21_V_per_m2": 9.5, "asymmetry": 0.88, "isotope": "17O", "quadrupole_coupling_size_MHz": 5.88, "highest_NQR_line_MHz": 1.59}, "O4": {"Vzz_1e21_V_per_m2": 8.93, "asymmetry": 0.46, "isotope": "17O", "quadrupole_coupling_size_MHz": 5.53, "highest_NQR_line_MHz": 1.6}}}, "ground_state": {"method": "r²SCAN+U", "program": "dft", "energy_above_hull_meV_per_atom": 0, "magnetic_order": "antiferromagnetic"}, "notes_on_the_results": {"notes": ["By Löwdin's projections, Mn1's d orbitals hold 4.96 electrons, and dxy + dx²−y² − (dxz + dyz)/2 − dz² is +0.20, with z along the axis of Vzz; Mn2's d orbitals hold 5.19 electrons, and dxy + dx²−y² − (dxz + dyz)/2 − dz² is +0.02, with z along the axis of Vzz. These counts move charge from anions to cations, so they compare only between sites with like neighbours, and to about 0.03 electron. A positive imbalance makes Vzz more positive, but uneven p orbitals, which aren't counted, often outweigh it.", "Where the asymmetry is near 1, Vzz's sign and axis say little.", "The remaining notes are on the crystal's structure and ground state.", "The electrons with a U may settle in several states, and this is the lowest that a search found in this cell."]}, "run_times": {"this_property": ["r²SCAN+U single point with electric field gradients (76 atoms, 48 k-points, spin-polarised): 2.6 min on 16 vCPUs (AMD EPYC).", "r²SCAN+U single point (76 atoms, 48 k-points, spin-polarised): 3.9 min on 16 vCPUs (AMD EPYC).", "Together these used 1.7 vCPU-hours."]}}